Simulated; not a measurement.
{"formula": "Sr2MgH6", "space_group": "P-3m1", "property": "elastic stiffness", "method": {"name": "r²SCAN, from the stresses under strains of about 1% with the atoms relaxed, at 0 K", "program": "dft", "known_error": "In our tests of r²SCAN on semiconductors and insulators without moments, the bulk modulus was typically 6% from the measured one (167 crystals), and the shear modulus 4%, mostly too high (57)."}, "notes": ["The constants are the independent ones, in Voigt's notation, with x along a and y in the plane of a and b.", "The first three moduli are a polycrystal's, as Hill's means of Reuss's and Voigt's bounds, and they give the sound speeds and the Debye temperature. The hydrostatic bulk modulus is a single crystal's, in the limit of zero pressure. The minimum conductivity is Cahill's estimate of what vibrations alone would carry in the same solid fully disordered, at high temperature, and isn't the crystal's.", "An elastically stable crystal can still have unstable vibrations.", "The remaining notes are on the crystal's structure and ground state.", "The gap in r²SCAN is typically 20 to 30% too narrow, by our tests."], "structure": {"cell": {"a": 5.471, "c": 4.187}, "sites": [["Sr", "2d", "1/3", "2/3", 0.2636], ["Mg", "1a", 0, 0, 0], ["H", "6i", 0.1767, 0.8233, 0.7652]], "relaxed_in": "r²SCAN", "starting_structure": "a calculated one from the Materials Project"}, "values": {"bulk_modulus_GPa": 46.8, "shear_modulus_GPa": 39.4, "young_modulus_GPa": 92.3, "poisson_ratio": 0.17, "elastically_stable": true, "elastic_constants_GPa": {"C11": 100, "C12": 14.7, "C13": 24.5, "C33": 93.4, "C44": 40.7, "C14": -8.2}, "density_g_per_cm3": 3.15, "hydrostatic_bulk_modulus_GPa": 46.8, "bulk_modulus_bounds_GPa": [46.8, 46.8], "shear_modulus_bounds_GPa": [38.7, 40.1], "universal_anisotropy_index": 0.19, "bulk_over_shear_modulus": 1.19, "young_moduli_along_x_y_z_GPa": [90.8, 90.8, 82.9], "linear_compressibilities_along_x_y_z_per_TPa": [7.24, 7.24, 6.91], "longitudinal_sound_speed_km_per_s": 5.62, "transverse_sound_speed_km_per_s": 3.54, "mean_sound_speed_km_per_s": 3.9, "debye_temperature_K": 506, "minimum_lattice_thermal_conductivity_W_per_m_K": 1.3}, "ground_state": {"method": "r²SCAN", "program": "dft", "energy_above_hull_meV_per_atom": 5, "magnetic_order": "none"}, "run_times": {"this_property": ["r²SCAN relaxation in a fixed cell for the elastic constants, 3 runs (9 atoms, 189 k-points, 3 steps): 7 to 10 s each on 4 vCPUs, summing to 25 s.", "r²SCAN relaxation in a fixed cell for the elastic constants (9 atoms, 189 k-points, 3 steps): 10 s on 16 vCPUs (Intel Xeon).", "Together these used 4.3 vCPU-minutes."]}}